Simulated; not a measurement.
{"formula": "Ag4SeS", "space_group": "P4mm", "property": "electric field gradients and quadrupole couplings", "method": {"name": "r²SCAN", "program": "dft", "known_error": "In our tests on 74 crystals, 83 quadrupole couplings of various elements lay typically 10% from the measured ones, and within 25% four times in five, though small ones can be far off."}, "notes": ["The gradients are for atoms at rest. Vzz is the tensor's principal value of largest size. A coupling is the size of eQVzz/h, for the isotope's tabulated quadrupole moment Q (Stone, IAEA, INDC(NDS)-0833, 2021).", "The remaining notes are on the crystal's structure and ground state.", "r²SCAN puts Cu's and Ag's filled d levels too high, so such a compound's gap is typically 0.6 to 1.1 eV too narrow, and can close."], "structure": {"cell": {"a": 5.831, "c": 4.154}, "sites": [["Ag", "4d", 0.2517, 0.2517, 0], ["Se", "1a", 0, 0, 0.3566], ["S", "1b", 0.5, 0.5, 0.678]], "relaxed_in": "r²SCAN", "starting_structure": "a calculated one from the Open Quantum Materials Database"}, "values": {"sites": {"Ag": {"Vzz_1e21_V_per_m2": -15.7, "asymmetry": 0.01}, "Se": {"Vzz_1e21_V_per_m2": 2.35, "asymmetry": 0.0}, "S": {"Vzz_1e21_V_per_m2": -0.85, "asymmetry": 0.0, "Vzz_axis": "along c", "isotope": "33S", "quadrupole_coupling_size_MHz": 1.42, "highest_NQR_line_MHz": 0.71}}}, "ground_state": {"method": "r²SCAN", "program": "dft", "energy_above_hull_meV_per_atom": 16, "magnetic_order": "none"}, "notes_on_the_results": {"notes": ["By Löwdin's projections, S's p orbital along the axis of Vzz holds 1.65 electrons, and the two across it 1.61 each on average. These counts move charge from anions to cations, so they compare only between sites with like neighbours, and to about 0.03 electron. In our tests an imbalance of under 0.2 electron followed the gradient poorly.", "The remaining notes are on the crystal's structure and ground state.", "The crystal's relaxation began in space group P1 with 6 atoms in the primitive cell, and ended within 0.03 Å of the higher symmetry of space group P4mm."]}, "run_times": {"this_property": ["r²SCAN single point with electric field gradients (6 atoms, 270 k-points): 39 s on 4 vCPUs (AMD EPYC).", "r²SCAN single point (6 atoms, 270 k-points): 40 s on 4 vCPUs (AMD EPYC).", "Together these used 5.3 vCPU-minutes."]}}